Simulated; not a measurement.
{"formula": "PdSO4", "space_group": "Cc", "property": "refractive index and optical absorption", "method": {"name": "r²SCAN+rVV10 by independent particles, moved to HSE06's gap, without excitons, local fields, phonons or spin–orbit coupling", "program": "dft", "known_error": "In our tests on 54 crystals with direct gaps over 1.2 eV, it missed the refractive index measured below the gap by 3% on average, while Abbe numbers were about a quarter too high, and absorption near the edge was often only half the measured."}, "notes": ["If this gap lies between the filled and the empty d levels of Pd, excitations within that shell can absorb light far below it.", "The onsets share the error of HSE06's gap. We have no test on such crystals, and in our tests on nine compounds of Pd, Pt or Ir without moments, none an oxide, fluoride or chloride, HSE06 missed the measured gap by 0.3 eV on average, either way.", "Coordinates of k are in the reciprocal axes of the conventional cell.", "The remaining notes are on the crystal's structure and ground state.", "In our tests on compounds of Rh, Ir, Pd, Pt or Au with oxygen or a halogen, the gap in r²SCAN+rVV10 was typically 30 to 50% narrower than HSE06's, which may itself be too wide."], "caution": "Some of these results are doubtful; see the notes after them.", "values": {"refractive_index_at_long_wavelengths": 1.88, "electronic_permittivity": 3.53, "refractive_index_at_589_nm": 1.94, "refractive_index_at_589_nm_by_polarisation": {"perpendicular to the ab plane": 1.7, "along a": 2.05, "along b": 2.05}, "birefringence_at_long_wavelengths": 0.298, "birefringence_at_589_nm": 0.36, "abbe_number": 16, "onset_of_direct_absorption_at_1_per_μm_eV": 3.16, "onset_above_band_gap_eV": 0.12, "onset_of_direct_absorption_at_10_per_μm_eV": 3.68, "direct_absorption_at_589_nm_per_μm": 0, "efficiency_of_an_ideal_solar_cell_0.5_μm_thick_by_direct_absorption_percent": 2.8}, "structure": {"cell": {"a": 8.608, "b": 8.609, "c": 9.159, "beta": 107.17}, "sites": [["Pd", "4a", 0, 0.0778, 0], ["Pd", "4a", 0.0538, 0.4217, 0.6745], ["S", "4a", 0.2762, 0.1713, 0.5873], ["S", "4a", 0.277, 0.3281, 0.0873], ["O", "4a", 0.1161, 0.2776, 0.9865], ["O", "4a", 0.1781, 0.2212, 0.6876], ["O", "4a", 0.1936, 0.0444, 0.483], ["O", "4a", 0.2581, 0.4569, 0.1886], ["O", "4a", 0.2967, 0.3004, 0.4874], ["O", "4a", 0.3596, 0.2003, 0.1893], ["O", "4a", 0.3721, 0.3789, 0.9847], ["O", "4a", 0.4352, 0.1195, 0.6912]], "relaxed_in": "r²SCAN+rVV10", "starting_structure": "a calculated one from the Open Quantum Materials Database"}, "ground_state": {"method": "r²SCAN+rVV10", "program": "dft", "energy_above_hull_meV_per_atom": 29, "magnetic_order": "none"}, "notes_on_the_results": {"notes": ["Every transition is moved up by 1.70 eV, which makes the least direct gap 3.09 eV, as in HSE06. The band gap in HSE06 is 3.04 eV, and without phonons nothing is absorbed between the two.", "The transition across r²SCAN+rVV10's least direct gap, at the zone-boundary point k = (0, 0, 0.5), is forbidden or nearly so: its Kane energy 2|p|²/m is under 0.01 eV. The first transition at that point whose mean Kane energy is 1 eV or more lies 2.14 eV higher.", "Some polarisation reaches 1 per μm at 3.13 eV, and at 3.49 eV all of them do, a spread of 0.36 eV. The first polarisation lies along b and the last nearly perpendicular to the ab plane, 90° apart.", "Up to 10 eV, the mean ε₂, smoothed by 0.1 eV, has peaks of 3.1 at 4.4 eV, 3.2 at 5.9 eV, 2.3 at 7.3 eV and 1.8 at 8.6 eV.", "Sunlight (AM1.5G) offers 1.7 mA/cm² above the band gap of 3.04 eV, of which a film 500 nm thick on a mirror, with no reflection at its front, absorbs 1.1 by direct transitions. With only the radiative loss of a perfect absorber with that gap, a film's efficiency would be 2.8%. That is as uncertain as the absorption near the edge.", "The shift exceeds the gap that it corrects, so the strength of the absorption near the edge is uncertain. Local fields would lower the index and the absorption most for light polarised perpendicular to its layers. In our tests on four layered semiconductors, that index less the one within the layers was 0.2 to 0.6 too high, so a large birefringence may be half the real one, and a small one many times too small or of the wrong sign.", "The remaining notes are on the crystal's structure and ground state.", "The crystal's relaxation moved far from the starting structure.", "The crystal lies 29 meV per atom above another structure of this formula, one from OQMD in space group P4_2/m.", "Another structure of this formula, one from the Materials Project in space group C2/c, lies 18 meV per atom below the crystal."]}, "run_times": {"this_property": ["HSE06 single point with band energies (24 atoms, 48 k-points, bands at 3 k-points): 50 s on 16 vCPUs (AMD EPYC).", "r²SCAN+rVV10 single point with independent-particle optics (24 atoms, 48 k-points, 187 bands, k·p interpolation between the k-points): 48 s on 16 vCPUs (AMD EPYC).", "r²SCAN+rVV10 single point with independent-particle optics (24 atoms, 48 k-points, 1 k-point for the optics, 51 empty bands): 17 s on 16 vCPUs (AMD EPYC).", "Together these used 31 vCPU-minutes."]}}